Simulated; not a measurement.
{"formula": "CsAlCl4", "space_group": "Pnma", "property": "lattice thermal conductivity", "of": {"temperature_K": 300}, "method": {"name": "the phonons' Boltzmann equation by relaxation times, with three-phonon and isotope scattering, and wave-like tunnelling between branches, on forces from r²SCAN+rVV10", "program": "The DFT code and phono3py 4.13, with our own scripts for the force constants", "known_error": "In our tests near 300 K, some in PBEsol, crystals that were too anharmonic for this method or had imaginary modes came out at 0.3 to 4 times the measured value."}, "notes": ["An element's sites are numbered in the order in which the structure lists them.", "Wavevectors q are in the reciprocal axes of the conventional cell.", "The remaining notes are on the crystal's structure and ground state.", "The gap of a halide in r²SCAN+rVV10 is typically 25 to 35% too narrow, by our tests."], "caution": "Some of these results are doubtful; see the notes after them.", "values": {"conductivity_W_per_m_K": null}, "structure": {"cell": {"a": 11.567, "b": 6.985, "c": 9.224}, "sites": [["Cs", "4c", 0.1799, 0.25, 0.1698], ["Al", "4c", 0.0736, 0.25, 0.6935], ["Cl", "4c", 0.2226, 0.25, 0.5555], ["Cl", "4c", 0.4148, 0.25, 0.9251], ["Cl", "8d", 0.0832, 0.0032, 0.8316]], "relaxed_in": "r²SCAN+rVV10", "starting_structure": "a measured one from the Crystallography Open Database"}, "ground_state": {"method": "r²SCAN+rVV10", "program": "dft", "energy_above_hull_meV_per_atom": 0, "magnetic_order": "none"}, "notes_on_the_results": {"notes": ["The conductivity isn't settled, since the fitted force constants give imaginary phonons, among them one of 4i cm⁻¹ at q = (0, 1/2, 1/2) (in the Brillouin zone of Pnma), with 75% of its kinetic energy on Cl (46% on Cl2 and 24% on Cl1) and 21% on Cs, which may be the fit's error or a real instability.", "With the imaginary modes simply left out, phono3py gives 0.26 W/(m K) at 300 K, as a mean over directions, with principal values from 0.23 to 0.31. That is by relaxation times and tunnelling, and without four-phonon scattering. It may be far off, and counts as no value. In our test in DFT, five real crystals with modes of up to 110i cm⁻¹ came out at 0.3 to 1.9 times their measured conductivities.", "Its harmonic spectrum, by frozen waves, leaves it unsettled whether any mode is imaginary. The lowest came out at 7i cm⁻¹ at q = (0, 1/2, 1/2)."]}, "run_times": {"this_property": ["Drawing of randomly displaced supercells: 2 s on 4 vCPUs (AMD EPYC).", "r²SCAN+rVV10 single point, 62 runs: from 9 s (72 atoms, 2 k-points) to 44 s (120 atoms, 4 k-points) on 16 vCPUs (AMD EPYC), summing to 18 min.", "r²SCAN DFPT permittivity and Born charges with their ground state (24 atoms, 18 k-points, further k-points of its own for the field's response): 21 s on 16 vCPUs (AMD EPYC).", "phono3py, harmonic phonons, after a fit of force constants to given forces (24 atoms, 315 q-points): 2.4 min on 16 vCPUs (AMD EPYC).", "phono3py, phonon Boltzmann transport by relaxation times with three-phonon scattering, after a fit of force constants to given forces (24 atoms, 315 q-points): 3.5 min on 16 vCPUs (Intel Xeon).", "Together these used 6.4 vCPU-hours."]}}